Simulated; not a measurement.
{"formula": "MgSnN2", "space_group": "Pna2_1", "property": "point defect", "of": {"defect": "Sn on Mg's site"}, "method": {"name": "r²SCAN supercell at one k-point, searched from several starting structures in PBEsol, corrected for its size, and set against HSE06's band edges", "program": "VASP 6.6.1, with our DFT code for the band edges and the permittivity, and pydefect 0.10.1 for the correction", "known_error": "This sort of defect wasn't checked systematically, but donors' levels deeper than 0.1 eV were 0.4 eV from measured ones on average, and anion vacancies' 0.6 eV; formation energies were 0.5 eV off for Schottky and Frenkel pairs, nearly all in halides, and a like calculation of neutral oxygen vacancies was 0.8 eV off."}, "notes": ["Charges from +2 to 0 were calculated, in a supercell of 64 atoms whose images lie 10.6 Å apart. There, at one mean-value k-point, away from Γ, VASP relaxed ten defect structures with PBEsol, and then, with r²SCAN, the best at each charge that the defect held. A relaxation stops, often at its first step in the second functional, once it is predicted to gain under 4 meV more in the first or 8 meV in the second, and that gain is counted. One that runs out of steps may have up to 50 meV left. The size correction (after Kumagai and Oba) uses a static permittivity of 8.8 to 10.4 by axis.", "Only the nearest neighbours are listed, so longer bonds may be left out.", "The remaining notes are on the crystal's structure and ground state.", "The gap in r²SCAN is typically 20 to 30% too narrow, by our tests."], "caution": "Some of these results are doubtful; see the notes after them.", "values": {"host_band_gap_eV": 2.27, "stable_charges": [2, 1, 0], "further_charges_may_be_stable": true, "transition_levels": [{"charges": "+2/+1", "above_valence_band_eV": 2.15, "below_conduction_band_eV": 0.12, "kind": "shallow donor"}, {"charges": "+1/0", "above_valence_band_eV": 2.24, "below_conduction_band_eV": 0.03, "kind": "shallow donor"}], "formation_energy_with_fermi_level_at_valence_band_top_eV": {"+2": -2.28, "+1": -0.13, "0": 2.11}, "formation_energy_with_fermi_level_in_mid_gap_eV": -0.01, "growth_for_these_energies": {"chemical_potentials_from_elements_at_0_K_eV": {"Sn": 0.0, "Mg": -1.3}, "in_equilibrium_with": ["elemental Sn", "solid Mg₃N₂ from the Materials Project"]}}, "structure": {"cell": {"a": 5.913, "b": 6.878, "c": 5.477}, "sites": [["Mg", "4a", 0.0831, 0.1246, 0], ["Sn", "4a", 0.0834, 0.6257, 0.0029], ["N", "4a", 0.0788, 0.6221, 0.382], ["N", "4a", 0.0852, 0.1276, 0.3843]], "relaxed_in": "r²SCAN", "starting_structure": "a calculated one from the Materials Project"}, "ground_state": {"method": "r²SCAN", "program": "our DFT code", "energy_above_hull_meV_per_atom": 0, "magnetic_order": "none"}, "notes_on_the_results": {"notes": ["Aligned by the mean electrostatic potential, HSE06's valence-band top lies 0.54 eV below r²SCAN's, and its conduction-band bottom 0.13 eV above r²SCAN's, whose gap is 1.59 eV with the supercell's settings. These values leave out spin–orbit coupling, which hardly changes the ground state's gap. Unless it is said below, a deep level stays put while those edges move, so its depth changes by that edge's shift.", "The level (+2/+1) is shallow: no deeper state of its electron was found by a search that began in PBEsol, and a hydrogen-like model with a calculated band mass of 0.19 free-electron masses binds it by roughly 0.12 eV. The level (+1/0) is shallow: no deeper state of its electron was found by a search that began in PBEsol, and a hydrogen-like model with a calculated band mass of 0.19 free-electron masses binds it by roughly 0.029 eV.", "At a charge of +2, it has 4 N at 2.09 Å, where Mg had 4 N at 2.10 Å.", "By these energies the crystal can't form from N₂ at 1000 K and 1 bar (−1.03 eV for N), so the growth that needs the least of that gas is taken, whether or not it is the best.", "No run was made at a negative charge, since the search stops where PBEsol shows no level of the defect's own for more electrons, so such a state isn't ruled out.", "With the Fermi level less than 1.14 eV above the valence-band top its energy is below zero, so it would form until it had pushed the Fermi level back."]}, "run_times": {"this_property": ["Our DFT code, r²SCAN single point (16 atoms, 48 k-points): 25 s on 4 vCPUs (AMD EPYC 7R43).", "Our DFT code, HSE06 single point (16 atoms, 54 k-points): 64 s on 16 vCPUs (Intel Xeon).", "Our DFT code, r²SCAN single point with band energies (16 atoms, 108 k-points, bands at 4 k-points): 27 s on 4 vCPUs (Intel Xeon Platinum 8488C).", "Our DFT code, r²SCAN DFPT Γ-point phonons, permittivity and Born charges with their ground state (16 atoms, 72 k-points, 294-point k-mesh for the density and further k-points of its own for the field's response): 64 s on 16 vCPUs (AMD EPYC).", "pydefect, finite-size charge corrections, 6 runs: 2 to 3 s each on 4 vCPUs (AMD EPYC), summing to 13 s.", "Its runs, timed or not, include those on the perfect crystal, and any on an element, but not those behind its hull of competing phases."]}}